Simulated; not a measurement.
{"formula": "Ba13Bi11O36", "space_group": "P-1", "property": "relaxed structure and formation energy", "method": {"name": "r²SCAN", "program": "dft", "known_error": "On oxides and halides in our tests, it missed measured formation enthalpies by 0.07 eV per atom and volumes by 1% on average. Its competing phases and elements may have used any of our builds. Put on one zero, their energies agreed within 0.13 meV per atom in nine of ten, but about one magnetic run in fifty ended in another state."}, "notes": ["A learned potential took the relaxation's first steps, and DFT finished it. No distortion of lower symmetry was looked for, except any that an order of spins or orbitals brings, so the crystal may be unstable against one.", "The values with spin–orbit coupling rest on a further run, with no atom moved. All the others leave it out. In our tests on four compounds of Pb, formation energies lay 0.12 eV per atom below measured enthalpies on average without the coupling, and 0.03 below with it.", "The hull is built from a list of measured and predicted phases of these elements, in the same method. Most of those were relaxed by a learned potential and then loosely by DFT, which in a few left the potential's cell as it was.", "Without spin–orbit coupling, which lowers free atoms of Tl, Pb, Bi and Po, the cohesive energy is too high.", "The states at the Fermi level are averaged over about 0.1 eV.", "A label such as Ba1 counts that element's sites, in the structure's order.", "The formation energy is relative to bcc Ba, rhombohedral Bi and O₂ molecules.", "Our list of phases has no other structure of this formula, so none was compared.", "The relaxed crystal is itself among the listed phases, one from the Materials Project."], "caution": "Some of these results are doubtful; see the notes after them.", "structure": {"cell": {"a": 10.69, "b": 10.795, "c": 10.73, "alpha": 59.56, "beta": 70.15, "gamma": 80.05}, "sites": [["Ba", "1a", 0, 0, 0], ["Ba", "2i", 0.1238, 0.6632, 0.2953], ["Ba", "2i", 0.1256, 0.337, 0.9496], ["Ba", "2i", 0.1228, 0.9909, 0.6239], ["Ba", "2i", 0.3727, 0.6668, 0.5449], ["Ba", "2i", 0.3785, 0.3375, 0.2068], ["Ba", "2i", 0.3777, 0.0047, 0.8738], ["Bi", "1f", 0.5, 0, 0.5], ["Bi", "2i", 0.0049, 0.3345, 0.3315], ["Bi", "2i", 0.2537, 0.0024, 0.2509], ["Bi", "2i", 0.2534, 0.3358, 0.576], ["Bi", "2i", 0.2502, 0.6615, 0.919], ["Bi", "2i", 0.4989, 0.6693, 0.1648], ["O", "2i", 0.1115, 0.4738, 0.646], ["O", "2i", 0.1443, 0.6831, 0.7704], ["O", "2i", 0.1259, 0.8246, 0.4285], ["O", "2i", 0.137, 0.4699, 0.0968], ["O", "2i", 0.1512, 0.3713, 0.4194], ["O", "2i", 0.1169, 0.1392, 0.3255], ["O", "2i", 0.1383, 0.1582, 0.7362], ["O", "2i", 0.1089, 0.7769, 0.0011], ["O", "2i", 0.1617, 0.0426, 0.0954], ["O", "2i", 0.3885, 0.5284, 0.8457], ["O", "2i", 0.363, 0.8515, 0.7399], ["O", "2i", 0.3704, 0.5205, 0.4021], ["O", "2i", 0.3538, 0.3099, 0.7306], ["O", "2i", 0.3893, 0.8597, 0.1847], ["O", "2i", 0.3542, 0.9693, 0.4053], ["O", "2i", 0.3571, 0.6361, 0.0673], ["O", "2i", 0.3982, 0.206, 0.5003], ["O", "2i", 0.3883, 0.175, 0.0792]], "relaxed_in": "r²SCAN", "before_relaxation": {"source": "a calculated one from the Materials Project", "space_group": "P-1", "cell": {"a": 10.762, "b": 10.91, "c": 10.911, "alpha": 60.01, "beta": 70.23, "gamma": 80.26}, "sites": [["Ba", "1a", 0, 0, 0], ["Ba", "2i", 0.1214, 0.6663, 0.2977], ["Ba", "2i", 0.1216, 0.3388, 0.9535], ["Ba", "2i", 0.1226, 0.995, 0.6268], ["Ba", "2i", 0.3747, 0.6659, 0.5424], ["Ba", "2i", 0.3776, 0.3336, 0.2074], ["Ba", "2i", 0.3814, 0.0004, 0.8721], ["Bi", "1f", 0.5, 0, 0.5], ["Bi", "2i", 0.0027, 0.3334, 0.3323], ["Bi", "2i", 0.2524, 0.0024, 0.2523], ["Bi", "2i", 0.2533, 0.3364, 0.5767], ["Bi", "2i", 0.2527, 0.6613, 0.9184], ["Bi", "2i", 0.4999, 0.6692, 0.1643], ["O", "2i", 0.128, 0.4787, 0.6575], ["O", "2i", 0.1279, 0.7008, 0.7785], ["O", "2i", 0.1289, 0.821, 0.4352], ["O", "2i", 0.1314, 0.4755, 0.0986], ["O", "2i", 0.1315, 0.3818, 0.4322], ["O", "2i", 0.1329, 0.1422, 0.3383], ["O", "2i", 0.1335, 0.1631, 0.7415], ["O", "2i", 0.1328, 0.7855, 0.0074], ["O", "2i", 0.1342, 0.0518, 0.1175], ["O", "2i", 0.3705, 0.5212, 0.8353], ["O", "2i", 0.3707, 0.8474, 0.7354], ["O", "2i", 0.3722, 0.5196, 0.3973], ["O", "2i", 0.3729, 0.2958, 0.7214], ["O", "2i", 0.3752, 0.8612, 0.1695], ["O", "2i", 0.3746, 0.9585, 0.3923], ["O", "2i", 0.3808, 0.6211, 0.0528], ["O", "2i", 0.3828, 0.1998, 0.4944], ["O", "2i", 0.385, 0.176, 0.0738]]}}, "values": {"formation_energy_eV_per_atom": -2.032, "energy_above_hull_meV_per_atom": 2, "cohesive_energy_eV_per_atom": 4.6, "band_gap_eV": 0.0, "states_at_fermi_level_per_eV_per_atom": 0.13, "unenhanced_sommerfeld_coefficient_mJ_per_K2_per_mol_of_atoms": 0.31, "density_g_per_cm3": 7.71, "volume_Å3_per_atom": 16.73, "magnetic_order": "none", "formation_energy_with_spin_orbit_eV_per_atom": -1.944, "band_gap_with_spin_orbit_eV": 0.0, "states_at_fermi_level_with_spin_orbit_per_eV_per_atom": 0.13, "dimensions_of_bonding": 3, "is_polar": false, "nearest_neighbours_Å": {"Bi–O": 2.04, "Ba–O": 2.48}, "neighbours": {"Ba1": "6 O (2 at 2.48, 2 at 2.49 and 2 at 2.50 Å) [BaO₆ octahedron, angles 85 to 95°]", "Ba2, Ba4 and Ba7": "12 O at 2.68 to 3.62 Å [distorted BaO₁₂ cuboctahedron]", "Ba3": "11 O (5 at 2.66 to 2.86 and 6 at 3.22 to 3.45 Å) [1 more O at 3.63 Å]", "Ba5": "11 O at 2.71 to 3.33 Å [1 more O at 3.52 Å]", "Ba6": "12 O at 2.69 to 3.51 Å [distorted BaO₁₂ cuboctahedron]", "Bi1, Bi2 and Bi6": "6 O at 2.25 to 2.33 Å [BiO₆ octahedron, angles 86 to 95°]", "Bi3, Bi4 and Bi5": "6 O at 2.04 to 2.16 Å [BiO₆ octahedron]", "O1, O2, O6, O10, O13, O14 and O15": "2 Bi at 2.12 to 2.32 Å (161 to 166° apart) and 4 Ba (2 at 2.78 to 2.92 and 2 at 3.21 to 3.45 Å)", "O3 and O11": "2 Bi at 2.15 to 2.33 Å (157 to 160° apart) and 3 Ba at 2.73 to 3.17 Å", "O4 and O12": "2 Bi at 2.13 to 2.28 Å (153 to 157° apart) and 3 Ba (1 at 2.66 to 2.71 and 2 at 3.03 to 3.22 Å)", "O5, O17 and O18": "2 Bi at 2.14 to 2.30 Å (155 to 159° apart) and 3 Ba (2 at 2.69 to 2.91 and 1 at 3.36 to 3.40 Å)", "O7": "1 Bi at 2.05 Å and 4 Ba (2 at 2.50 to 2.68 and 2 at 3.13 to 3.18 Å)", "O8 and O9": "1 Bi at 2.04 Å and 5 Ba (3 at 2.48 to 2.84 and 2 at 3.39 to 3.55 Å)", "O16": "2 Bi at 2.14 and 2.27 Å (163° apart) and 4 Ba at 2.79 to 3.44 Å"}, "shortest_distances_of_other_pairs_Å": {"Ba–Bi": 3.71, "Ba–Ba": 3.8}, "lowest_mixture_of_other_formulas": [{"formula": "BaBiO3", "space_group": "C2/m", "share_of_atoms": 0.75, "formation_energy_eV_per_atom": -1.995, "structure_is_from": "the Materials Project"}, {"formula": "Ba4Bi2O9", "space_group": "P-1", "share_of_atoms": 0.25, "formation_energy_eV_per_atom": -2.152, "structure_is_by_analogy": true}], "energy_above_that_mixture_meV_per_atom": 2}, "notes_on_the_results": {"notes": ["Through its 6 to 12 O, each Ba shares faces with 6 to 7 Ba and 0 to 8 Bi, edges with 0 to 2 Ba and 0 to 2 Bi, and corners with 0 to 12 Ba and 0 to 6 Bi. Through its 6 O, each Bi shares faces with 6 to 8 Ba, edges with 0 to 2 Ba, and corners with 0 to 1 Ba and 5 to 6 Bi (Bi–O–Bi 153 to 166°).", "No moments survive from a start with parallel spins.", "Its Fermi level lies about 0.2 eV below a gap of about 0.7 eV, with 1 hole between them for every 60 atoms.", "By the formula's charges, its Bi has a partly filled s shell, so in the real crystal those ions may split into two valences and open a gap. In our tests BaBiO₃, SrBiO₃ and BiO₂ were metals with one Bi site, but had gaps in lower forms with two."]}, "run_times": {"relaxation_and_ground_state": ["The learned potential PET-MAD, first guess at the structure, which DFT may not use (60 atoms): 14 s on 4 vCPUs (Intel Xeon).", "r²SCAN single point, 4 runs (60 atoms): from 24 s (3×3×3 k-mesh, light settings) to 2.3 min (120 k-points) on 16 vCPUs (AMD EPYC), summing to 4.2 min.", "r²SCAN relaxation (60 atoms, 48 k-points, 9 steps): 3.4 min on 16 vCPUs (AMD EPYC).", "r²SCAN single point (60 atoms, 120 k-points, spin-polarised): 10 s on one H100 GPU.", "r²SCAN single point with band energies (60 atoms, 4×4×4 k-mesh, bands at 142 k-points): 3.5 min on 16 vCPUs (AMD EPYC).", "r²SCAN single point with density of states (60 atoms, 3×3×3 k-mesh, 6×6×6 k-mesh for the density of states): 1.9 min on 16 vCPUs (AMD EPYC).", "r²SCAN+SOC single point with density of states (60 atoms, 3×3×3 k-mesh, 6×6×6 k-mesh for the density of states): 7.4 min on 16 vCPUs (AMD EPYC).", "Together these used 5.4 vCPU-hours and 10 s of an H100."]}}